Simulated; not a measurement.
{"series": "Core levels after a step on several surfaces: SbCl₃ binds at X–H and loses Cl as HCl", "what_changes": "the surface", "about": "These values are gathered from the members' own records, and the series may have further members that aren't given here. A pair of members is compared in the methods that have both. The methods disagree on it if two put it in opposite orders, each by more than any stated margin, and it's otherwise too close to tell if one is within that margin. Signs are counted likewise. A percentage is null where the mean size is within the margin. Agreement between methods doesn't show that they're right.", "quantities": [{"quantity": "Sb 3d5/2 binding energy from the clean face's vacuum level, in eV", "methods_and_checks": ["Plane-wave PAW DFT in VASP 6.6.1, as the difference of total energies with and without a core hole, corrected on a surface for the hole's periodic images. Each functional takes the same structure, which r²SCAN+rVV10 in our DFT code relaxed, mostly from a learned potential's proposal. Each element's binding energies are tied to one measured line, so the functionals' agreement on their size shows little, and it's their changes between members that test them. The runs have a frozen core, and on our test molecules r²SCAN's 2p shifts of Al, Si, P and S were on average 6 to 7% larger than all-electron PySCF's, by up to 0.6 eV, and some metals' were off by as large a share or more. A small shift whose initial- and final-state parts nearly cancel can be off by a larger one. A member with unlike atoms of an element gives the sort that its note names. Unless the quantity names an element, that atom can be of another element from one member to the next, as the one that binds comes first. Outside metals each face has its own zero, its vacuum level, so a change of binding energy between faces includes that of their potentials, and spectra wouldn't show it as it stands. Members can differ in their site and coverage, and their own records have the known errors."], "members": [{"member": "Si(100)-(2×1), with one H on each dimer atom", "note": "3d5/2 of Sb in Cl2Sb, bonded to 2 Cl, and to Si of the surface; its own record has a doubt; its sort is unchecked against measurements. Its energy was slow to settle, probably as electrons drifted into a level that the hole pulls down, so every functional's value may include some or all of that transfer.", "r²SCAN": 534.63, "HSE06": 534.7, "PBEsol": 534.57}, {"member": "hydroxylated α-Al₂O₃(0001), with 15.3 bridging OH per nm²", "note": "3d5/2 of Sb in Cl2Sb, bonded to 2 Cl, and to O of the surface; its own record has a doubt; its sort is unchecked against measurements. Its energy was slow to settle, probably as electrons drifted into a level that the hole pulls down, so every functional's value may include some or all of that transfer.", "r²SCAN": 534.54, "HSE06": 534.69, "PBEsol": 534.44}, {"member": "α-cristobalite SiO₂(101) with 4.9 single silanols per nm²", "note": "3d5/2 of Sb in Cl2Sb, bonded to 2 Cl, and to O of the surface; its own record has a doubt; its sort is unchecked against measurements. Its energy was slow to settle, probably as electrons drifted into a level that the hole pulls down, so every functional's value may include some or all of that transfer.", "r²SCAN": 536.63, "HSE06": 536.8, "PBEsol": 536.52}, {"member": "β-Si₃N₄(0001) with 6.0 NH₂ and 6.0 NH per nm²", "note": "3d5/2 of Sb in Cl2Sb, bonded to 2 Cl, and to N of the surface; its own record has a doubt; its sort is unchecked against measurements. Its energy was slow to settle, probably as electrons drifted into a level that the hole pulls down, so every functional's value may include some or all of that transfer.", "r²SCAN": 534.76, "HSE06": 534.92, "PBEsol": 534.68}], "agreement": {"margin": 0.1, "all methods": {"on_each_member's_sign": {"agree": 4, "disagree": 0}, "on_each_pair's_order": {"agree": 5, "disagree": 0, "too_close_to_tell": 1}}, "HSE06 against r²SCAN": {"on_each_member's_sign": {"agree": 4, "disagree": 0}, "on_each_pair's_order": {"agree": 5, "disagree": 0, "too_close_to_tell": 1}, "mean_difference": 0.138, "mean_absolute_difference_as_percent_of_the_mean_size": 0.0, "mean_absolute_difference_in_changes_between_members_as_percent_of_their_mean_size": 4.8}, "PBEsol against r²SCAN": {"on_each_member's_sign": {"agree": 4, "disagree": 0}, "on_each_pair's_order": {"agree": 5, "disagree": 0, "too_close_to_tell": 1}, "mean_difference": -0.0875, "mean_absolute_difference_as_percent_of_the_mean_size": 0.0, "mean_absolute_difference_in_changes_between_members_as_percent_of_their_mean_size": 2.7}}}, {"quantity": "Cl 2p3/2 binding energy from the clean face's vacuum level, in eV", "methods_and_checks": ["Plane-wave PAW DFT in VASP 6.6.1, as the difference of total energies with and without a core hole, corrected on a surface for the hole's periodic images. Each functional takes the same structure, which r²SCAN+rVV10 in our DFT code relaxed, mostly from a learned potential's proposal. Each element's binding energies are tied to one measured line, so the functionals' agreement on their size shows little, and it's their changes between members that test them. The runs have a frozen core, and on our test molecules r²SCAN's 2p shifts of Al, Si, P and S were on average 6 to 7% larger than all-electron PySCF's, by up to 0.6 eV, and some metals' were off by as large a share or more. A small shift whose initial- and final-state parts nearly cancel can be off by a larger one. A member with unlike atoms of an element gives the sort that its note names. Unless the quantity names an element, that atom can be of another element from one member to the next, as the one that binds comes first. Outside metals each face has its own zero, its vacuum level, so a change of binding energy between faces includes that of their potentials, and spectra wouldn't show it as it stands. Members can differ in their site and coverage, and their own records have the known errors."], "members": [{"member": "Si(100)-(2×1), with one H on each dimer atom", "note": "2p3/2 of Cl in Cl2Sb, bonded to Sb; its own record has a doubt; its sort is unchecked against measurements. Its energy was slow to settle, probably as electrons drifted into a level that the hole pulls down, so every functional's value may include some or all of that transfer.", "r²SCAN": 203.67, "HSE06": 203.64, "PBEsol": 203.72}, {"member": "hydroxylated α-Al₂O₃(0001), with 15.3 bridging OH per nm²", "note": "2p3/2 of Cl in Cl2Sb, bonded to Sb; its own record has a doubt; its sort is unchecked against measurements. Its energy was slow to settle, probably as electrons drifted into a level that the hole pulls down, so every functional's value may include some or all of that transfer.", "r²SCAN": 202.57, "HSE06": 202.55, "PBEsol": 202.64}, {"member": "α-cristobalite SiO₂(101) with 4.9 single silanols per nm²", "note": "2p3/2 of Cl in Cl2Sb, bonded to Sb; its own record has a doubt; its sort is unchecked against measurements. Its energy was slow to settle, probably as electrons drifted into a level that the hole pulls down, so every functional's value may include some or all of that transfer.", "r²SCAN": 204.58, "HSE06": 204.59, "PBEsol": 204.6}, {"member": "β-Si₃N₄(0001) with 6.0 NH₂ and 6.0 NH per nm²", "note": "2p3/2 of Cl in Cl2Sb, bonded to Sb; its own record has a doubt; its sort is unchecked against measurements. Its energy was slow to settle, probably as electrons drifted into a level that the hole pulls down, so every functional's value may include some or all of that transfer.", "r²SCAN": 203.2, "HSE06": 203.2, "PBEsol": 203.22}], "agreement": {"margin": 0.1, "all methods": {"on_each_member's_sign": {"agree": 4, "disagree": 0}, "on_each_pair's_order": {"agree": 6, "disagree": 0}}, "HSE06 against r²SCAN": {"on_each_member's_sign": {"agree": 4, "disagree": 0}, "on_each_pair's_order": {"agree": 6, "disagree": 0}, "mean_difference": -0.01, "mean_absolute_difference_as_percent_of_the_mean_size": 0.0, "mean_absolute_difference_in_changes_between_members_as_percent_of_their_mean_size": 2.2}, "PBEsol against r²SCAN": {"on_each_member's_sign": {"agree": 4, "disagree": 0}, "on_each_pair's_order": {"agree": 6, "disagree": 0}, "mean_difference": 0.04, "mean_absolute_difference_as_percent_of_the_mean_size": 0.0, "mean_absolute_difference_in_changes_between_members_as_percent_of_their_mean_size": 2.8}}}, {"quantity": "shift from the substrate's own line, of a surface atom that the species has changed, in eV", "methods_and_checks": ["Plane-wave PAW DFT in VASP 6.6.1, as the difference of total energies with and without a core hole, corrected on a surface for the hole's periodic images. Each functional takes the same structure, which r²SCAN+rVV10 in our DFT code relaxed, mostly from a learned potential's proposal. Each element's binding energies are tied to one measured line, so the functionals' agreement on their size shows little, and it's their changes between members that test them. The runs have a frozen core, and on our test molecules r²SCAN's 2p shifts of Al, Si, P and S were on average 6 to 7% larger than all-electron PySCF's, by up to 0.6 eV, and some metals' were off by as large a share or more. A small shift whose initial- and final-state parts nearly cancel can be off by a larger one. A member with unlike atoms of an element gives the sort that its note names. Unless the quantity names an element, that atom can be of another element from one member to the next, as the one that binds comes first. Outside metals each face has its own zero, its vacuum level, so a change of binding energy between faces includes that of their potentials, and spectra wouldn't show it as it stands. Members can differ in their site and coverage, and their own records have the known errors."], "members": [{"member": "Si(100)-(2×1), with one H on each dimer atom", "note": "2p3/2 of surface Si bonded to 3 Si, and to Sb of the species; its own record has a doubt; its sort is unchecked against measurements. Its energy was slow to settle, probably as electrons drifted into a level that the hole pulls down, so every functional's value may include some or all of that transfer.", "HSE06": 0.27, "PBEsol": 0.27}, {"member": "hydroxylated α-Al₂O₃(0001), with 15.3 bridging OH per nm²", "note": "1s of surface O bonded to 2 Al, and to Sb of the species; its own record has a doubt; its sort is unchecked against measurements. Its energy was slow to settle, probably as electrons drifted into a level that the hole pulls down, so every functional's value may include some or all of that transfer.", "HSE06": 0.33}, {"member": "α-cristobalite SiO₂(101) with 4.9 single silanols per nm²", "note": "1s of surface O bonded to Si, and to Sb of the species; its own record has a doubt; its sort is unchecked against measurements. Its energy was slow to settle, probably as electrons drifted into a level that the hole pulls down, so every functional's value may include some or all of that transfer.", "HSE06": -0.93, "PBEsol": -0.85}, {"member": "β-Si₃N₄(0001) with 6.0 NH₂ and 6.0 NH per nm²", "note": "1s of surface N bonded to H and Si, and to Sb of the species; its own record has a doubt; its sort is unchecked against measurements. Its energy was slow to settle, probably as electrons drifted into a level that the hole pulls down, so every functional's value may include some or all of that transfer.", "HSE06": 1.14, "PBEsol": 1.1}]}]}